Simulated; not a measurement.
{"formula": "Hg3S2Cl2", "space_group": "I2_13", "property": "surface energy and band edges", "of": {"face": "(1 1 0)", "terminations": ["half a plane of Hg, with Hg at 0.34 Å and Cl at 1.42 Å beneath it as cut", "half a plane of Hg, with Hg at 0.34 Å and Cl at 1.42 Å beneath it as cut"]}, "method": {"name": "r²SCAN+rVV10 on a slab", "program": "dft"}, "notes": ["The cut leaves half of one plane on each side, and a face that ends in a whole plane can have very different values.", "The slab's two sides end in the same planes, but their atoms may lie differently, so its energy and stress are their means, and any pair of numbers has one for each.", "The slab is bare and stoichiometric. A learned potential (PET-OMat) chose its cut and starting positions, from which r²SCAN+rVV10 relaxed it, with its middle held.", "The values leave out spin–orbit coupling.", "The remaining notes are on the crystal's structure and ground state.", "The gap in r²SCAN+rVV10 is typically 20 to 30% too narrow, by our tests."], "caution": "Some of these results are doubtful; see the notes after them.", "values": {"mean_surface_energy_J_per_m2": null, "ionisation_energy_eV": null, "electron_affinity_eV": null}, "structure": {"cell": {"a": 8.941}, "sites": [["Hg", "12b", 0.3032, 0, 0.25], ["S", "8a", 0.2681, 0.2681, 0.2681], ["Cl", "8a", 0.0131, 0.0131, 0.0131]], "relaxed_in": "r²SCAN+rVV10", "starting_structure": "a measured one from the Crystallography Open Database", "slab": {"atoms": 84, "thickness_A": 19.0, "surface_cell": {"a": 7.74, "b": 14.83, "gamma": 100.0}}}, "ground_state": {"method": "r²SCAN+rVV10", "program": "dft", "energy_above_hull_meV_per_atom": 0, "magnetic_order": "none"}, "notes_on_the_results": {"notes": ["More than 3.5 Å below the face, neighbouring atoms move 0.5 Å against each other as the slab relaxes, so it may no longer be a piece of this crystal. So its figures are unreliable, and none is given as a value.", "The cut breaks 5.3 Hg–S (2.42 Å) and 1.8 Hg–Cl (2.87 Å) bonds per nm², besides 12.4 Hg–Cl (3.35 Å) contacts, for the two new faces together.", "The remaining notes are on the crystal's structure and ground state.", "Only estimates put some other structures of this formula higher, so one may still be lower. They rest on stored DFT results in the DFT code's r²SCAN, shifted by a fit to the scale of the DFT code's r²SCAN+rVV10. Only the shift depends on structures that a learned potential relaxed."], "on_the_method": {"known_error": "None applies, since it gives no value."}}, "run_times": {"this_property": ["The learned potential PET-OMat, first guess at the structure, which DFT may not use (14 atoms): 12 s on 4 vCPUs (Intel Xeon).", "The learned potential PET-OMat, screening and relaxations of candidate slabs, 3 runs (at most 128 atoms): from 97 s (1 face) to 4.9 min (9 faces) on 16 vCPUs, summing to 8.3 min.", "r²SCAN+rVV10 single point, 17 runs: from 12 s (42 atoms, 4 k-points, cell with vacuum) to 7.3 min (84 atoms, 28 k-points, cell with vacuum) on 16 vCPUs, summing to 31 min.", "r²SCAN+rVV10 single point, 4 runs: from 11 s (14 atoms, 54 k-points) to 1.7 min (56 atoms, 6 k-points, cell with vacuum) on 4 vCPUs, summing to 3.7 min.", "r²SCAN+rVV10 relaxation in a fixed cell, 7 runs (cell with vacuum): from 32 s (70 atoms, 4 k-points, 6 steps) to 5.8 min (84 atoms, 6 k-points, 12 steps) on 16 vCPUs, summing to 16 min.", "r²SCAN+rVV10 single point with band energies, 4 runs (cell with vacuum): from 79 s (70 atoms, 9 k-points, bands at 20 k-points) to 4.6 min (84 atoms, 6 k-points, bands at 17 k-points) on 16 vCPUs, summing to 13 min.", "r²SCAN+rVV10 single point with band energies (14 atoms, 3×3×3 k-mesh, bands at 1 k-point): 9 s on 4 vCPUs (Intel Xeon).", "HSE06 single point with band energies (14 atoms, 3×3×3 k-mesh, bands at 2 k-points): 24 s on 16 vCPUs (Intel Xeon).", "HSE06 single point, 2 runs (42 atoms, 4 k-points, cell with vacuum): 93 s to 1.9 min each on 16 vCPUs (Intel Xeon).", "r²SCAN+rVV10 relaxation in a fixed cell (56 atoms, 4 k-points, cell with vacuum, 9 steps): 74 s on 16 vCPUs (AMD EPYC).", "Together these used 20 vCPU-hours.", "These runs were for 5 cuts of its faces together."]}}